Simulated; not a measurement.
{"material": "amorphous SiO₂/largely crystalline HfO₂ with an oxide layer of Ga, at 10.9×10¹⁴ cations/cm²", "family": "thinner and thicker dipole layers between amorphous silica and largely crystalline hafnia", "design": {"dopant": "Ga", "codopant": null, "share": 50, "cations": 12}, "added_cations_1e14_per_cm2": {"Ga": 10.88}, "method": "Learned potentials made this structure. NEP89 quenched the two films, and PET-MAD relaxed them, and then, with every mass set to 25 u, melted the middle of the stack at 5000 K, held it at 3200 K for 4.5 ps, cooled it to 1400 K in 9 ps and then to 100 K, and relaxed it. r²SCAN at 500 eV (PAW, Γ point, dipole correction) then relaxed it for up to 12 steps, towards 0.12 eV/Å. Atoms tagged 0 stayed where the potentials put them, and those tagged 2 moved as one body. The undoped stacks' and crystalline oxides' values were calculated beforehand in the DFT code, with the same PAW files. A threshold shift is the vacuum step of a blank, which is the same stack with a layer of HfO₂, less this stack's. The blank's layer has as many cations as this one. What HSE06 adds to the blank is taken from a blank with eight. No cell was tested for whether bonds still join the silica to the hafnia.", "check_against_measurements": "At this dose the method failed its check. With La, Al and Y, mean shifts from the blank were 0.37 V off, where predicting no shift gives 0.29, though the three came out in the measured order. From the stack with no layer, which wasn't the check's zero, they were 0.20 V off. The measured values were interpolated or scaled from other doses, and the other elements and quantities are unchecked at this one. No measured shift was compared for Ga.", "limits": "There is no silicon channel, gate metal or fixed charge, and the layer was put at the interface by hand. The potentials have no explicit long-range electrostatics. PET-MAD's energies favour large dipoles more than r²SCAN's do, so it probably exaggerates differences between layers. The slab's free faces can set its gap. The melt's height is fixed by an assumed volume for each oxide, which the added thickness mostly repeats.", "note": "This is one small glass. Its step scatters from glass to glass by 0.6 to 1.2 V, depending on the layer, so only the mean of many is a prediction. A state's shares are as the DFT code divides it among the atoms, and another division would give other shares.", "zero_of_the_shifts": "The blank only adds HfO₂ to HfO₂, which should shift nothing, yet its vacuum step lies 0.41 ± 0.05 V from that of the stack with no layer, for an unknown cause. So the zero of these shifts is unsure by about that much, and those from the blank were mostly more negative than the measured ones.", "threshold_shift_of_all_cells_V": {"mean": 0.132, "standard_error": 0.076, "cells": 128, "mean_from_the_stack_with_no_layer": 0.542}, "r2SCAN": {"vacuum_step_hafnia_less_silica_eV": -1.24, "slab_gap_eV": 3.465, "highest_filled_state_shares": {"O": 0.93, "Si": 0.0, "Hf": 0.06, "Ga": 0.0}, "lowest_empty_state_shares": {"O": 0.57, "Si": 0.06, "Hf": 0.04, "Ga": 0.34}, "threshold_shift_V": -0.311, "largest_force_left_eV_per_angstrom": 0.089, "dopants": {"Ga": {"effective_coordination_number": 4.2, "oxygen_bond_angstrom": 1.887, "share_of_its_oxygens_on_Si": 0.54, "share_of_its_oxygens_on_Hf": 0.37}}, "Si_O_Si_bridges": 39, "oxygens_on_one_Si": 18, "O_O_bonds": 0}, "structure_from_the_learned_potentials": {"cell_angstrom": [10.5, 10.5, 30.0], "elements": "O Si Si O O O Si O O O O Si O Si Si O Si Si O O O Si Si O O O O O O O O O Si O O O Si Si O O O Si O O O O Si O Si O Si O O O O Si O O Si Si O O Si Si O O Si O Si O O O Hf O O Hf O O Hf O O O Hf Hf Hf O O Hf O O Hf O O Hf O O O Hf O O O O O O Hf Hf O O O O O O O O O O O Hf Hf O O O O O O Hf Hf O O Hf O O Hf Hf Hf O O O O Hf O Hf Hf Hf O Ga Ga O Ga O O Ga O O Ga O O Ga O O Ga O O O O Ga Ga O O O Ga Ga Ga O", "tags": "110111100111101011111011101101111001010000000011000001100111110010010000122122112221122122111222111111122111211212221221112122122211222221111221111111111111111111111111111111", "positions_angstrom": [[1.642, 2.519, 9.598], [1.669, 8.075, 9.695], [0.545, 3.571, 9.027], [3.18, 3.673, 11.378], [0.077, 4.609, 10.157], [7.974, 3.186, 12.383], [6.881, 7.068, 15.602], [4.433, 6.752, 5.44], [5.133, 9.379, 5.936], [7.791, 2.053, 14.786], [4.85, 5.472, 9.652], [10.034, 6.036, 10.641], [10.041, 1.992, 13.413], [8.955, 9.348, 7.077], [6.924, 9.543, 11.578], [5.259, 4.156, 5.496], [3.595, 3.426, 15.364], [3.197, 4.696, 12.658], [3.236, 9.867, 13.371], [7.34, 5.6, 16.223], [9.156, 5.489, 11.953], [8.358, 6.497, 8.33], [2.182, 10.097, 12.168], [7.34, 0.412, 17.363], [4.35, 1.838, 9.878], [4.256, 7.725, 7.878], [0.458, 7.341, 10.559], [1.65, 4.986, 13.092], [6.817, 6.023, 8.254], [5.892, 10.263, 15.068], [3.949, 3.885, 13.856], [2.387, 1.115, 11.624], [5.664, 0.869, 9.582], [9.848, 2.943, 8.053], [9.446, 10.3, 8.291], [8.017, 9.45, 10.356], [4.066, 5.213, 5.874], [2.918, 2.279, 10.61], [5.896, 3.523, 7.907], [5.955, 1.586, 5.981], [10.474, 4.151, 5.764], [6.244, 3.152, 6.361], [1.408, 8.662, 8.114], [2.59, 8.597, 5.873], [10.284, 9.016, 6.151], [8.441, 7.936, 7.651], [7.629, 4.6, 11.728], [9.689, 1.002, 10.572], [6.064, 0.06, 6.595], [7.864, 3.404, 6.174], [1.165, 8.214, 6.581], [2.559, 4.74, 5.427], [1.379, 4.453, 7.93], [7.277, 1.291, 9.415], [6.315, 8.217, 12.172], [1.242, 4.994, 6.378], [0.971, 6.608, 6.41], [2.606, 6.761, 9.536], [8.746, 2.863, 13.792], [8.605, 0.309, 9.611], [5.701, 10.44, 10.935], [7.08, 4.314, 10.246], [9.262, 3.897, 6.838], [3.867, 6.323, 8.667], [2.22, 9.169, 10.781], [5.434, 0.229, 8.094], [4.122, 8.143, 6.28], [7.906, 10.375, 12.72], [6.134, 4.733, 8.968], [9.126, 5.378, 7.48], [7.634, 10.082, 6.438], [3.843, 5.244, 7.473], [3.803, 2.272, 19.378], [5.53, 7.646, 22.757], [5.528, 10.37, 22.563], [0.432, 2.076, 18.983], [9.029, 7.646, 22.755], [7.281, 5.16, 24.518], [0.206, 7.496, 19.254], [7.494, 3.677, 20.298], [9.032, 10.369, 22.564], [0.278, 2.719, 24.568], [9.029, 3.867, 24.145], [9.002, 4.917, 20.492], [7.116, 2.069, 18.951], [3.778, 5.16, 24.518], [9.027, 2.395, 22.755], [1.996, 9.976, 17.176], [3.778, 7.968, 24.57], [7.279, 2.718, 24.573], [9.01, 10.208, 20.468], [0.383, 0.99, 20.831], [9.13, 8.932, 18.578], [9.03, 9.116, 24.147], [0.28, 7.968, 24.57], [0.28, 10.411, 24.52], [8.02, 7.48, 14.527], [2.084, 4.928, 20.422], [0.018, 7.023, 13.885], [1.542, 5.966, 18.692], [7.621, 3.461, 17.472], [5.665, 8.89, 18.746], [7.379, 8.924, 20.574], [0.278, 5.161, 24.518], [2.03, 3.866, 24.145], [7.222, 7.575, 19.021], [3.774, 6.13, 20.83], [5.956, 5.953, 18.647], [7.279, 10.409, 24.52], [3.761, 9.01, 20.706], [3.753, 1.014, 20.961], [9.031, 5.12, 22.561], [2.195, 3.445, 18.715], [2.03, 10.369, 22.563], [5.53, 5.12, 22.562], [5.53, 2.395, 22.758], [7.211, 0.961, 20.852], [5.53, 3.867, 24.145], [7.279, 6.531, 23.044], [5.461, 7.006, 14.852], [1.248, 8.946, 15.733], [0.341, 6.282, 20.925], [2.03, 2.394, 22.755], [9.099, 9.876, 15.283], [3.779, 2.719, 24.571], [3.779, 1.28, 23.046], [5.471, 4.981, 20.425], [7.28, 7.968, 24.572], [2.028, 5.12, 22.562], [2.03, 9.116, 24.146], [0.157, 3.746, 20.302], [7.192, 6.263, 20.885], [0.278, 6.53, 23.044], [5.53, 9.116, 24.147], [0.278, 1.28, 23.045], [2.029, 7.646, 22.754], [3.779, 10.41, 24.521], [5.347, 0.959, 18.935], [3.728, 3.678, 20.785], [2.092, 9.972, 20.508], [0.211, 8.935, 20.695], [7.278, 1.28, 23.046], [3.779, 6.531, 23.044], [5.464, 10.012, 20.444], [6.874, 5.527, 12.787], [7.574, 0.253, 14.579], [10.487, 8.809, 14.475], [3.344, 1.808, 15.37], [5.491, 6.813, 13.024], [4.713, 3.882, 16.4], [3.944, 9.93, 16.581], [1.261, 4.63, 17.402], [0.257, 0.588, 17.372], [0.602, 9.871, 12.833], [8.97, 4.441, 16.556], [9.01, 6.296, 18.949], [0.016, 5.652, 16.278], [0.971, 5.484, 14.675], [8.74, 6.548, 9.851], [3.982, 6.074, 12.379], [6.093, 4.572, 17.327], [6.937, 8.1, 16.854], [9.029, 1.295, 19.116], [1.746, 8.759, 18.68], [2.262, 0.861, 18.879], [9.086, 10.284, 17.174], [5.833, 9.738, 17.039], [5.411, 3.472, 18.922], [10.291, 3.454, 17.549], [2.2, 4.308, 15.785], [9.743, 0.601, 12.308], [8.845, 6.127, 13.723], [4.074, 0.181, 14.815], [9.138, 4.332, 14.514]]}, "structure_after_r2SCAN": {"cell_angstrom": [10.5, 10.5, 30.0], "elements": "O Si Si O O O Si O O O O Si O Si Si O Si Si O O O Si Si O O O O O O O O O Si O O O Si Si O O O Si O O O O Si O Si O Si O O O O Si O O Si Si O O Si Si O O Si O Si O O O Hf O O Hf O O Hf O O O Hf Hf Hf O O Hf O O Hf O O Hf O O O Hf O O O O O O Hf Hf O O O O O O O O O O O Hf Hf O O O O O O Hf Hf O O Hf O O Hf Hf Hf O O O O Hf O Hf Hf Hf O Ga Ga O Ga O O Ga O O Ga O O Ga O O Ga O O O O Ga Ga O O O Ga Ga Ga O", "tags": "110111100111101011111011101101111001010000000011000001100111110010010000122122112221122122111222111111122111211212221221112122122211222221111221111111111111111111111111111111", "positions_angstrom": [[1.621, 2.477, 9.549], [1.651, 8.048, 9.673], [0.545, 3.571, 9.027], [3.156, 3.662, 11.27], [0.096, 4.595, 10.166], [7.956, 3.092, 12.308], [6.812, 6.985, 15.46], [4.433, 6.752, 5.44], [5.133, 9.379, 5.936], [7.654, 1.945, 14.679], [4.859, 5.482, 9.653], [10.028, 6.01, 10.647], [9.976, 1.897, 13.429], [8.955, 9.348, 7.077], [6.908, 9.475, 11.492], [5.259, 4.156, 5.496], [3.56, 3.363, 15.187], [3.169, 4.693, 12.53], [3.196, 9.786, 13.277], [7.277, 5.525, 16.09], [9.118, 5.414, 11.919], [8.358, 6.497, 8.33], [2.142, 10.066, 12.098], [7.262, 0.295, 17.192], [4.336, 1.811, 9.86], [4.256, 7.725, 7.878], [0.458, 7.316, 10.565], [1.622, 4.97, 12.969], [6.817, 6.023, 8.254], [5.816, 10.127, 14.922], [3.946, 3.892, 13.716], [2.352, 1.095, 11.585], [5.654, 0.858, 9.577], [9.848, 2.943, 8.053], [9.446, 10.3, 8.291], [7.99, 9.421, 10.266], [4.066, 5.213, 5.874], [2.891, 2.244, 10.557], [5.896, 3.523, 7.907], [5.955, 1.586, 5.981], [10.474, 4.151, 5.764], [6.244, 3.152, 6.361], [1.408, 8.662, 8.114], [2.59, 8.597, 5.873], [10.284, 9.016, 6.151], [8.441, 7.936, 7.651], [7.613, 4.519, 11.682], [9.664, 0.992, 10.558], [6.064, 0.06, 6.595], [7.864, 3.404, 6.174], [1.165, 8.214, 6.581], [2.559, 4.74, 5.427], [1.379, 4.453, 7.93], [7.262, 1.294, 9.415], [6.304, 8.123, 12.024], [1.242, 4.994, 6.378], [0.971, 6.608, 6.41], [2.58, 6.732, 9.507], [8.661, 2.76, 13.747], [8.587, 0.307, 9.588], [5.685, 10.405, 10.906], [7.098, 4.257, 10.193], [9.262, 3.897, 6.838], [3.867, 6.323, 8.667], [2.213, 9.158, 10.72], [5.434, 0.229, 8.094], [4.122, 8.143, 6.28], [7.882, 10.276, 12.641], [6.134, 4.733, 8.968], [9.126, 5.378, 7.48], [7.634, 10.082, 6.438], [3.843, 5.244, 7.473], [3.717, 2.138, 19.18], [5.426, 7.493, 22.553], [5.425, 10.216, 22.36], [0.346, 1.944, 18.784], [8.926, 7.492, 22.552], [7.178, 5.006, 24.314], [0.115, 7.351, 19.057], [7.41, 3.53, 20.133], [8.928, 10.216, 22.36], [0.175, 2.566, 24.364], [8.926, 3.714, 23.941], [8.905, 4.776, 20.295], [7.031, 1.936, 18.771], [3.675, 5.007, 24.315], [8.924, 2.242, 22.552], [1.908, 9.847, 17.003], [3.675, 7.815, 24.367], [7.175, 2.565, 24.37], [8.922, 10.06, 20.271], [0.291, 0.846, 20.622], [9.05, 8.8, 18.392], [8.927, 8.963, 23.943], [0.176, 7.815, 24.366], [0.177, 10.257, 24.317], [7.956, 7.392, 14.39], [1.995, 4.789, 20.234], [-0.039, 6.943, 13.766], [1.472, 5.845, 18.518], [7.574, 3.377, 17.344], [5.555, 8.746, 18.567], [7.29, 8.786, 20.377], [0.175, 5.007, 24.315], [1.926, 3.713, 23.941], [7.134, 7.441, 18.835], [3.676, 5.989, 20.629], [5.854, 5.831, 18.462], [7.176, 10.256, 24.317], [3.655, 8.873, 20.509], [3.665, 0.871, 20.754], [8.928, 4.966, 22.357], [2.119, 3.322, 18.52], [1.927, 10.216, 22.36], [5.426, 4.967, 22.358], [5.426, 2.242, 22.554], [7.112, 0.818, 20.64], [5.426, 3.713, 23.942], [7.175, 6.378, 22.841], [5.392, 6.926, 14.722], [1.192, 8.789, 15.575], [0.232, 6.137, 20.723], [1.926, 2.241, 22.552], [9.036, 9.768, 15.146], [3.676, 2.566, 24.367], [3.676, 1.126, 22.843], [5.372, 4.846, 20.235], [7.176, 7.815, 24.368], [1.925, 4.967, 22.358], [1.926, 8.963, 23.942], [0.054, 3.605, 20.092], [7.098, 6.124, 20.682], [0.175, 6.377, 22.84], [5.427, 8.963, 23.943], [0.174, 1.127, 22.842], [1.925, 7.493, 22.55], [3.676, 10.257, 24.318], [5.257, 0.823, 18.724], [3.627, 3.531, 20.596], [1.99, 9.83, 20.31], [0.108, 8.785, 20.51], [7.175, 1.127, 22.843], [3.675, 6.378, 22.84], [5.357, 9.875, 20.247], [6.81, 5.423, 12.716], [7.496, 0.144, 14.482], [10.417, 8.726, 14.332], [3.277, 1.757, 15.142], [5.463, 6.749, 12.894], [4.685, 3.725, 16.25], [3.857, 9.888, 16.447], [1.214, 4.513, 17.226], [0.177, 0.465, 17.177], [0.564, 9.817, 12.748], [8.92, 4.363, 16.444], [8.918, 6.148, 18.728], [-0.011, 5.583, 16.134], [0.994, 5.489, 14.559], [8.749, 6.539, 9.848], [3.927, 6.078, 12.246], [6.04, 4.461, 17.161], [6.884, 8.019, 16.704], [8.947, 1.16, 18.915], [1.641, 8.63, 18.493], [2.175, 0.74, 18.684], [9.006, 10.164, 17.021], [5.74, 9.639, 16.894], [5.332, 3.339, 18.758], [10.243, 3.338, 17.343], [2.192, 4.268, 15.628], [9.702, 0.547, 12.275], [8.807, 6.01, 13.685], [4.024, 0.12, 14.689], [9.031, 4.227, 14.458]]}, "run_times": ["melt and quench of 2 cells with the learned potential PET-MAD, 64 runs (174 atoms): 2,351 to 6,699 s each on 4 vCPUs (AMD EPYC, Intel Xeon).", "r²SCAN relaxation, 128 runs (174 atoms): 99 to 1,350 s each on 16 vCPUs (AMD EPYC, Intel Xeon).", "HSE06 single point, 4 runs (174 atoms): 418 to 975 s each on 16 vCPUs (AMD EPYC, Intel Xeon)."]}